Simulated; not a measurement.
{"formula": "V6GaGe", "space_group": "Pm-3", "property": "magnetocrystalline anisotropy and orbital moments", "method": {"name": "r²SCAN with spin–orbit coupling, in the projected form, by second variation, summed by tetrahedra, without the spins' canting", "program": "dft", "known_error": "On 20 ferromagnetic metals in our tests, given their measured structures and orders, it had the measured easy direction for 16 and the anisotropy constant within a factor of two for 10, but another order can reverse its sign. r²SCAN has no unique form for spins that can tilt. On 60 random magnets with small cells, in the DFT code but with smearing, older PAW data and coarser k-meshes, the spin–orbit part in its multicollinear form, which we trust less, differed from the projected form's by a median of 21%, and had the other sign for 6."}, "notes": ["The anisotropy is for 0 K, and includes the dipolar energy. We haven't tested the orbital moments against measurements."], "caution": "The crystal's structure or ground state is in some doubt; see the notes after the results.", "structure": {"cell": {"a": 4.768}, "sites": [["V", "6f", 0.251, 0, 0.5], ["Ga", "1a", 0, 0, 0], ["Ge", "1b", 0.5, 0.5, 0.5]], "relaxed_in": "r²SCAN", "starting_structure": "a calculated one from the Materials Project"}, "values": {"anisotropy_constant_MJ_per_m3": 0.015, "anisotropy_energy_meV_per_magnetic_atom": 0.0017, "easy_axis": "b", "hard_axis": "a", "direction_is_clear_of_the_k_point_error": true, "orbital_moments_μB": {"spins along b": {"V": -0.011}, "spins along c": {"V": -0.011}}}, "ground_state": {"method": "r²SCAN", "program": "dft", "energy_above_hull_meV_per_atom": 25, "magnetic_order": "antiferromagnetic", "kind_of_order_is_decided_in_this_method": false}, "notes_on_the_results": {"notes": ["In the calculated order, spins are opposed in 2/3 of the V–V pairs at 2.37 Å and in 2/3 at 2.39 Å. The real crystal's pattern can be another.", "Spin–orbit coupling is added to the collinear state by second variation. In r²SCAN the spin moments within atomic spheres are V ±0.98, ±0.55 and ±0.52 μB.", "The easiest direction is b. Spins along c cost 0.0017 meV per magnetic atom more, and along a, the hardest, 0.0235. The barrier between the first two is K = 0.0147 MJ/m³, to within about 0.0027 from the k-points and how they are summed. The order has less symmetry than the crystal, and this is for the domain whose spins are reversed by the shortest step along b and kept by that along a.", "In meV per magnetic atom, the energy along c less that along b is made of +0.0019 from spin–orbit coupling in second variation with smearing, −0.0002 from removing the smearing and +0.0000 from the dipolar fields between the atoms (without a sample's shape). Half the change in each element's spin–orbit energy is V +0.0014, Ga +0.0005, Ge −0.0001. That splits what two elements cause together equally between them, and would add up to the first part if second order were exact.", "Orbital moments are means over a site's atoms, projected on orthogonalised (Löwdin) atomic orbitals, in second variation, and positive where parallel to the atom's spin.", "The dipolar part is summed over the spin density of the run without spin–orbit coupling. It leaves out each atom's field on itself, taking an atom to be all the points that lie nearest to it.", "In its projected form, r²SCAN sees the spin density only along the direction that is being tested, so a tilt of the spins away from that direction has no exchange field. Symmetry lets the spins cant when they lie along some of these directions. The projected form leaves out the energy of that canting, which can exceed the whole anisotropy, and reverse its sign.", "The finest k-mesh has 1,728 points. The directions' energies are summed on it by tetrahedra, which have no smearing but converge more slowly with the k-mesh. The density, the spin and orbital moments and the elements' shares have a Gaussian smearing of 0.1 eV. The PAW data and the cutoff, of 429 eV, are the defaults of the DFT code.", "The remaining notes are on the crystal's structure and ground state.", "The magnetic order is undecided, since the lowest states are too close to rank with confidence. DFT often gives a metal weak moments that the real one lacks, so this one's may not be real.", "In its magnetic order, a distortion shifts atoms by up to 0.01 Å, which is averaged out in the structure that is given."]}, "run_times": {"this_property": ["r²SCAN single point (16 atoms, 216 k-points, spin-polarised): 18 s on 8 vCPUs (Intel Xeon).", "NumPy and SciPy, dipolar sum over the spin density: 2 s on 8 vCPUs (Intel Xeon).", "r²SCAN single point with force-theorem magnetic anisotropy, continued from the converged state (16 atoms, 216 k-points, 1,728-point k-mesh for the non-self-consistent bands, spin-polarised): 4.8 min on 8 vCPUs (Intel Xeon).", "Together these used 41 vCPU-minutes."]}}